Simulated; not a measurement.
{"formula": "Ba3TeO4Br2", "space_group": "Amm2", "property": "refractive index and optical absorption", "method": {"name": "r²SCAN+rVV10 by independent particles, moved to HSE06's gap, without excitons, local fields, phonons or spin–orbit coupling", "program": "dft", "known_error": "In our tests on 54 crystals with direct gaps over 1.2 eV, it missed the refractive index measured below the gap by 3% on average, while Abbe numbers were about a quarter too high, and absorption near the edge was often only half the measured."}, "notes": ["If p, d or f levels of Te form a band edge, spin–orbit coupling mixes them, which can brighten a weak or forbidden transition, though not one that parity forbids, and can shrink the spread between polarisations.", "Coordinates of k are in the reciprocal axes of the conventional cell.", "The remaining notes are on the crystal's structure and ground state.", "The gap in r²SCAN+rVV10 is typically 20 to 30% too narrow, by our tests."], "caution": "Some of these results are doubtful; see the notes after them.", "structure": {"cell": {"a": 5.886, "b": 5.886, "c": 13.584}, "sites": [["Ba", "2a", 0, 0, 0], ["Ba", "2a", 0, 0, 0.2971], ["Ba", "2b", 0.5, 0, 0.5069], ["Te", "2b", 0.5, 0, 0.8383], ["Br", "2a", 0, 0, 0.6344], ["Br", "2b", 0.5, 0, 0.1437], ["O", "8f", 0.2774, 0.2233, 0.8913]], "relaxed_in": "r²SCAN+rVV10", "starting_structure": "a calculated one, made by putting other elements into a structure from the Materials Project or the Crystallography Open Database and relaxing it with the learned potential PET-OMat"}, "values": {"refractive_index_at_long_wavelengths": 1.9, "electronic_permittivity": 3.6, "refractive_index_at_589_nm": 1.93, "refractive_index_at_589_nm_by_polarisation": {"along a": 1.97, "along b": 1.96, "along c": 1.87}, "birefringence_at_long_wavelengths": 0.09, "birefringence_at_589_nm": 0.097, "abbe_number": 34, "onset_of_direct_absorption_at_1_per_μm_eV": 4.95, "onset_above_band_gap_eV": 0.48, "onset_of_direct_absorption_at_10_per_μm_eV": 5.2, "direct_absorption_at_589_nm_per_μm": 0, "efficiency_of_an_ideal_solar_cell_0.5_μm_thick_by_direct_absorption_percent": 0.0}, "ground_state": {"method": "r²SCAN+rVV10", "program": "dft", "energy_above_hull_meV_per_atom": 19, "magnetic_order": "none"}, "notes_on_the_results": {"notes": ["Every transition is moved up by 0.94 eV, which makes the least direct gap 4.82 eV, as in HSE06. The band gap in HSE06 is 4.47 eV, and without phonons nothing is absorbed between the two.", "The transition across r²SCAN+rVV10's least direct gap, at the zone-boundary point k = (0, 0, 1), is forbidden or nearly so: its Kane energy 2|p|²/m is under 0.01 eV. The first transition at that point whose mean Kane energy is 1 eV or more lies 1.54 eV higher.", "Some polarisation reaches 1 per μm at 4.93 eV, and at 5.10 eV all of them do, a spread of 0.18 eV. By axis, it is first reached at 5.10 eV along a, 5.02 eV along b and 4.93 eV along c.", "Up to 12 eV, the mean ε₂, smoothed by 0.1 eV, has peaks of 1.8 at 5.7 eV, 2.2 at 6.4 eV, 5.5 at 7.9 eV and 5.2 at 9.8 eV.", "Spin–orbit coupling, which is left out, narrows the least direct gap by 0.06 eV, and may move the onsets by as much.", "The onsets share the error of HSE06's gap. In our tests on crystals other than halides to which it gave 4 to 6 eV, HSE06 missed 14 measured band gaps by 0.4 eV on average, nearly always too narrow, and 28 edges of absorption by as much, either way."]}, "run_times": {"this_property": ["HSE06 single point with band energies (10 atoms, 36 k-points, bands at 4 k-points): 15 s on 16 vCPUs (AMD EPYC).", "r²SCAN+rVV10 single point with independent-particle optics (10 atoms, 72 k-points, 101 bands, k·p interpolation between the k-points): 46 s on 4 vCPUs (AMD EPYC).", "r²SCAN+rVV10 single point with independent-particle optics (10 atoms, 72 k-points, 1 k-point for the optics, 38 empty bands): 32 s on 4 vCPUs (AMD EPYC).", "Together these used 9.2 vCPU-minutes."]}}